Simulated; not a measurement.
{"formula": "MgSiAsP", "space_group": "Cc", "property": "point defect", "of": {"defect": "Al on Mg's site"}, "method": {"name": "HSE06 supercell at one k-point, with the atoms held where r²SCAN left them after a search in PBEsol, and corrected for its size", "program": "VASP 6.6.1, with our DFT code for the band gap and the permittivities, and pydefect 0.10.1 for the correction", "known_error": "Twenty donors' levels were 0.13 eV from measured ones on average, but the eight deeper than 0.1 eV were 0.3 off and the worst 1.2."}, "notes": ["Charges from +1 to −1 were calculated, in a supercell of 48 atoms whose images lie 10.5 Å apart. There, at one mean-value k-point, away from Γ, VASP relaxed eight defect structures with PBEsol, and then, with r²SCAN, the best at each charge that the defect held. A relaxation stops, often at its first step in the second functional, once it is predicted to gain under 4 meV more in the first or 8 meV in the second, and that gain is counted. One that runs out of steps may have up to 50 meV left. The size correction (after Kumagai and Oba) uses a static permittivity of 10.4 to 10.7 by axis.", "Only the nearest neighbours are listed, so longer bonds may be left out.", "A shallow level's depth isn't the hybrid's own, since the model takes its mass and permittivity from the study in r²SCAN.", "The remaining notes are on the crystal's structure and ground state.", "The gap in r²SCAN is typically 20 to 30% too narrow, by our tests."], "caution": "Some of these results are doubtful; see the notes after them.", "structure": {"cell": {"a": 8.232, "b": 8.232, "c": 6.594, "beta": 127.78}, "sites": [["Mg", "4a", 0, 0.1317, 0], ["Si", "4a", 0.0118, 0.3802, 0.4996], ["As", "4a", 0.1519, 0.1429, 0.7494], ["P", "4a", 0.1127, 0.3969, 0.2502]], "relaxed_in": "r²SCAN", "starting_structure": "a calculated one from the Open Quantum Materials Database"}, "values": {"host_band_gap_eV": 1.86, "stable_charges": [1, 0], "transition_levels": [{"charges": "+1/0", "above_valence_band_eV": 1.82, "below_conduction_band_eV": 0.04, "kind": "shallow donor"}]}, "ground_state": {"method": "r²SCAN", "program": "our DFT code", "energy_above_hull_meV_per_atom": 2, "magnetic_order": "none"}, "notes_on_the_results": {"notes": ["VASP then ran HSE06 on two of the defect's structures and on the perfect cell, with the atoms held. Those are the states that were stable in r²SCAN or might become so, and the hybrid hasn't tested any other charge. The valence-band top is the perfect cell's highest level, moved by r²SCAN's step from its k-point to the true top, and the gap of 1.9 eV is HSE06's by our DFT code.", "As the Fermi level rises through the gap, the defect's charge goes from +1 to 0. (+1/0) is shallow: no deeper state of its electron was found, and a hydrogen-like model with a calculated band mass of 0.35 free-electron masses binds it by roughly 0.044 eV. No negative state was found to be stable in the gap.", "Counting from the valence-band top, the study from r²SCAN's energies, in the same gap, has (+1/0) shallow, about 0.044 eV from the conduction-band bottom by a hydrogen-like model.", "At a charge of +1, it has 2 P at 2.44 Å and 2 As at 2.52 Å, where Mg had 2 P at 2.55 Å and 2 As at 2.62 Å.", "At a charge of −1 the extra electrons spread widely from each of the search's usual starting structures that settled in PBEsol, whose conduction band lies too low. So four distorted starting structures were relaxed again at a k-point where that band lies 0.29 eV higher. None gave a settled structure with those electrons localised in the gap. A DX centre isn't ruled out."]}, "run_times": {"this_property": ["Our DFT code, r²SCAN single point (8 atoms, 60 k-points): 7 s on 4 vCPUs (AMD EPYC).", "Our DFT code, HSE06 single point with band energies (8 atoms, 60 k-points, bands at 4 k-points): 65 s on 16 vCPUs (AMD EPYC).", "Our DFT code, r²SCAN single point with band energies (8 atoms, 5×5×5 k-mesh, bands at 4 k-points): 13 s on 4 vCPUs (AMD EPYC).", "Our DFT code, r²SCAN DFPT Γ-point phonons, permittivity and Born charges with their ground state (8 atoms, 80 k-points, further k-points of its own for the field's response): 46 s on 16 vCPUs (AMD EPYC).", "pydefect, finite-size charge corrections, 8 runs: 2 s each on 4 vCPUs (AMD EPYC), summing to 16 s.", "Its runs, timed or not, include those on the perfect crystal, and the semilocal search for the defect's structures."]}}